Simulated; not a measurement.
{"what": "The least recoil energy that knocks SiH₂ off a surface, as in sputtering and in the ion step of plasma atomic layer etching", "surface": "bare Si(100), with buckled dimers (p(2×2)), then modified (added H: 12 in the cell, or 10.2 per nm²)", "kick": "It's given to the group SiH₂, led by its Si, along the outward normal. All its atoms get the same velocity, whereas a real collision usually hits one. Of a recoil of the Si alone, only 93% would be the motion of the group as a whole, so its threshold could be quite different.", "series": "Other records change the material, its ending, the modifier, its coverage, the kicked atoms or the angle.", "method": "Born–Oppenheimer molecular dynamics in plane-wave PAW DFT, with r²SCAN in VASP, a cutoff of 400 eV and no dipole correction. It has a shifted 2×2 mesh, Gaussian smearing of 0.08 eV, whose free energy it follows, and the PAW files H and Si.", "search": "The kicked atoms are given one common velocity, and the rest start still, at 0 K. Velocity Verlet moves them on VASP's forces, with no thermostat and a time step that keeps each move under about 0.1 Å. As bonds stretch, the electrons are solved again from spin-polarised starts, and a lower state is taken. A trial near the threshold then goes back to about where that state became the lower. The energy that it still gains is added to the outward motion of the kicked atoms and their ligands. A trial ends once the leading atom has turned back, or has come clear, with whatever it carries, by 2.5 Å more than the covalent radii's sum and at least 4 Å, or by 0.8 Å less once it's over the whole slab and pulled by under 0.2 eV/Å. One that does neither in 1.6 ps or 700 steps, or that nears the slab's next image, counts as not leaving. One that is clear counts as leaving if it has energy to spare. That is its kinetic energy along the normal, less the binding that remains and the numerical drift of the total energy, of which a hot molecule, or one with atoms that weren't kicked, is charged only its rise's share. The binding comes from the slab and the fragment calculated apart, each neutral and as it stands. Kicks are tried until one that takes it off and one that doesn't lie within 6%. That assumes that a stronger kick never does less, which can fail where the atom runs into others or can take them with it. Where that seemed likely, a weaker kick was tried too.", "limits": "This is one site and one direction, and counts only the first flight. What leaves is taken to be neutral, and the electrons stay in their lowest state that was found. Their total spin is free to change, which a real flight may be too quick for, and would then cost more. There are no vibrations, which would spread the threshold, and no spin–orbit coupling, which would lower it for a heavy open-shell atom. It isn't the ion energy at which sputtering begins, since an ion passes on only part of its energy, and that has to be turned outwards.", "check_against_measurements": "Three thresholds in r²SCAN were checked against electron-beam damage. A threshold's largest part is the energy to free an atom, which was checked by 24 elements' cohesive energies, without zero-point or spin–orbit terms. In r²SCAN those are a mean of 0.36 eV (6%) off, and the differences between elements 0.51 eV (25%), of which 94% have the right sign. The three thresholds meet the marks that were set beforehand, but those differences miss theirs, of 20%, so a comparison between elemental solids is rough. Si's own cohesive energy is 4.67 eV, 0.2% over its sublimation enthalpy at 298 K (CODATA, 1989). Its bonds to other elements weren't checked.", "slab": "H₂₈Si₅₆, over 118 Å². The slab was cut from the bulk crystal, with 7 atomic layers and an H-capped back. The lowest 2 layers and their H are held. Of the surface before its modification: The p(2×2) buckling stands in for the real face's closely related c(4×2). The modified layer is the lowest, in r²SCAN+rVV10 in our DFT code, of those that learned potentials proposed after 10,985 trial structures. A plasma leaves a layer that is less ordered, and often thicker. Its lattice is r²SCAN+rVV10's, from our DFT code. Its free atoms were relaxed in r²SCAN in VASP, to a largest force of 0.02 eV/Å.", "threshold_in_r²SCAN": {"eV": 6.41, "between_eV": [6.272, 6.548], "found": "as the middle of those two kicks, to within 2.2%", "the_Si_leaves_just_above_it_as": "SiH₂", "ratio_to_the_frozen_removal_energy": 1.25}, "the_kicked_atoms": {"about": "In r²SCAN, before the kick. Bonds are judged by distance, up to 1.25 times the covalent radii's sum, but none is counted between a compound's cations, and only one for an H on a non-metal. Bader's charges scatter by about 0.1 e between like atoms, and divide a bond between the host's own atoms unreliably.", "kicked_mass_Da": 30.1, "depth_of_the_Si_under_the_highest_atom_Å": 1.27, "bonds_to_the_rest_Å": {"Si–Si": [2.35, 2.35]}, "bonds_within_the_group_Å": {"Si–H": [1.49, 1.49]}, "Bader_charges_e": {"the_kicked_Si": 1.2, "the_whole_group": -0.02, "mean_of_the_atoms_that_hold_it": {"Si": 0.03}}, "the_slab's_gap_on_these_k_points_eV": 1.8}, "frozen_removal_energy": {"about": "The energy to take the kicked atoms far away with every atom frozen, theirs and the slab's, as single points on the r²SCAN structure. The slab and the free atoms are each neutral, and each the lowest that a few starting spins led to. The other methods start from r²SCAN's electronic states, and only rVV10 has long-range dispersion. Nothing relaxes, so it's more than a desorption energy.", "eV": {"r²SCAN": 5.11, "r²SCAN+rVV10": 5.3, "PBEsol": 5.09, "RPBE": 4.39, "HSE06": 5.07}, "the_methods": "agree that it costs energy", "spread_eV": 0.91, "spread_%_of_r²SCAN's": 17.7, "moments_in_r²SCAN_μB": {"free SiH₂": 0, "the slab that is left": 0.0}}, "trials_in_r²SCAN": [{"kick_eV": 6.272, "outcome": "the Si turned back", "after_fs": 135, "steps_calculated": 70, "highest_rise_of_the_group's_centre_Å": 2.41, "gained_by_changes_of_spin_state_eV": 0.04, "drift_of_the_total_energy_%_of_the_kick": -0.4}, {"kick_eV": 6.548, "outcome": "SiH₂ leaves", "after_fs": 175, "steps_calculated": 85, "highest_rise_of_the_group's_centre_Å": 3.36, "kinetic_energy_along_the_normal_eV": 0.06, "binding_that_remains_eV": 0.07, "spare_eV": 0.07, "gained_by_changes_of_spin_state_eV": 0.01, "drift_of_the_total_energy_%_of_the_kick": -1.2}, {"kick_eV": 6.836, "outcome": "SiH₂ leaves", "after_fs": 83, "steps_calculated": 46, "highest_rise_of_the_group's_centre_Å": 3.1, "kinetic_energy_along_the_normal_eV": 1.06, "binding_that_remains_eV": 0.08, "spare_eV": 1.02, "gained_by_changes_of_spin_state_eV": 0.01, "drift_of_the_total_energy_%_of_the_kick": -0.7}, {"kick_eV": 7.451, "outcome": "SiH₂ leaves", "after_fs": 66, "steps_calculated": 40, "highest_rise_of_the_group's_centre_Å": 2.84, "drift_of_the_total_energy_%_of_the_kick": -4.8}], "the_slowest_flight_that_left": {"about": "In r²SCAN, after the kick of 6.548 eV. The rise, the kinetic energy and the pull are along the normal, for the centre of mass of the kicked atoms with any ligands that hung on them, less any that have broken away. Their moment is that within the PAW spheres, which hold only part of it.", "columns": ["fs", "rise_Å", "kinetic_energy_eV", "the_cell's_potential_energy_eV", "pull_back_eV_per_Å", "moment_μB"], "rows": [[8.41, 0.53, 5.61, 0.92, 3.05, 0.0], [18.07, 1.06, 3.78, 2.57, 3.62, 0.0], [29.02, 1.53, 2.14, 3.97, 3.28, 0.0], [45.3, 2.01, 0.84, 5.22, 2.2, 0.32], [73.9, 2.51, 0.26, 5.78, 0.8, 0.51], [124.5, 3.01, 0.1, 5.75, 0.14, 0.64]], "hardest_pull_eV_per_Å": 3.63, "at_a_rise_of_Å": 0.97, "as_SiH₂_comes_clear": {"angle_from_the_normal_deg": 17, "kinetic_energy_of_its_sideways_motion_eV": 0.01, "kinetic_energy_of_its_rotation_and_vibration_eV": 0.06, "kinetic_energy_of_the_slab_eV": 0.72, "largest_move_of_an_atom_of_the_slab_Å": 0.75}}, "tests_of_the_method": {"The frozen removal energy in r²SCAN on a Γ-centred 3×3 mesh": {"eV": 5.11, "difference_eV": 0.0, "difference_%": -0.1}, "The frozen removal energy in r²SCAN with harder or semicore PAW files at 600 eV": {"eV": 5.11, "difference_eV": 0.0, "difference_%": 0.0}}, "structure": {"about": "In Å, with atoms counted from 0.", "cell": [[10.872, 0.0, 0.0], [0.0, 10.872, 0.0], [0.0, 0.0, 24.3]], "symbols": ["Si", "Si", "Si", "Si", "Si", "Si", "Si", "Si", "Si", "Si", "Si", "Si", "Si", "Si", "Si", "Si", "H", "H", "H", "H", "H", "H", "H", "H", "H", "H", "H", "H", "H", "H", "H", "H", "Si", "Si", "Si", "Si", "Si", "Si", "Si", "Si", "Si", "Si", "Si", "Si", "Si", "Si", "Si", "Si", "Si", "Si", "Si", "Si", "Si", "Si", "Si", "Si", "Si", "Si", "Si", "Si", "Si", "Si", "Si", "Si", "Si", "Si", "Si", "Si", "Si", "Si", "Si", "Si", "H", "H", "H", "H", "H", "H", "H", "H", "H", "H", "H", "H"], "positions": [[5.436, 5.436, 2.928], [8.154, 8.154, 2.928], [5.436, 0.0, 2.928], [8.154, 2.718, 2.928], [0.0, 5.436, 2.928], [2.718, 8.154, 2.928], [0.0, 0.0, 2.928], [2.718, 2.718, 2.928], [9.513, 6.795, 4.287], [1.359, 9.513, 4.287], [9.513, 1.359, 4.287], [1.359, 4.077, 4.287], [4.077, 6.795, 4.287], [6.795, 9.513, 4.287], [4.077, 1.359, 4.287], [6.795, 4.077, 4.287], [4.622, 4.638, 2.007], [6.25, 6.233, 2.007], [7.356, 7.339, 2.007], [8.951, 8.968, 2.007], [4.644, 10.056, 2.0], [6.227, 0.815, 2.0], [7.338, 1.927, 2.0], [8.969, 3.509, 2.0], [0.791, 6.251, 2.0], [10.08, 4.62, 2.0], [3.533, 8.945, 2.0], [1.903, 7.362, 2.0], [0.814, 0.798, 2.007], [10.057, 10.074, 2.007], [1.92, 1.904, 2.007], [3.515, 3.532, 2.007], [8.155, 5.421, 5.647], [0.005, 8.137, 5.641], [8.14, 0.001, 5.641], [10.866, 2.736, 5.641], [2.716, 5.451, 5.647], [5.416, 8.16, 5.647], [2.731, 10.871, 5.641], [5.455, 2.712, 5.647], [1.357, 6.796, 7.037], [4.072, 9.518, 7.037], [1.385, 1.389, 6.96], [4.11, 4.107, 6.97], [6.761, 6.765, 6.97], [9.486, 9.483, 6.96], [6.799, 1.355, 7.037], [9.514, 4.076, 7.037], [0.0, 5.436, 8.414], [2.691, 8.181, 8.411], [0.0, 0.001, 8.227], [2.764, 2.765, 8.301], [5.435, 5.436, 8.389], [8.107, 8.107, 8.301], [5.435, 10.872, 8.414], [8.18, 2.692, 8.411], [4.064, 6.807, 9.741], [6.837, 9.479, 9.722], [4.034, 1.393, 9.722], [6.807, 4.065, 9.741], [9.478, 6.838, 9.722], [1.281, 9.591, 9.708], [9.59, 1.282, 9.708], [1.393, 4.034, 9.723], [2.59, 5.543, 11.062], [5.331, 8.278, 11.062], [2.21, 0.504, 10.93], [5.538, 2.597, 11.063], [8.278, 5.331, 11.062], [10.367, 8.663, 10.93], [8.661, 10.368, 10.93], [0.504, 2.21, 10.93], [-1.602, 4.388, 11.655], [1.597, 6.488, 11.649], [8.313, 10.736, 12.332], [0.136, 2.557, 12.332], [6.478, 1.608, 11.664], [4.867, 3.303, 12.183], [2.558, 0.137, 12.332], [3.288, 4.881, 12.194], [10.735, 8.316, 12.332], [7.577, 5.996, 12.189], [5.995, 7.577, 12.19], [4.387, 9.269, 11.654]], "held_atoms": [0, 1, 2, 3, 4, 5, 6, 7, 8, 9, 10, 11, 12, 13, 14, 15, 16, 17, 18, 19, 20, 21, 22, 23, 24, 25, 26, 27, 28, 29, 30, 31], "kicked_atoms": [64, 73, 79], "direction_of_the_kick": [0, 0, 1], "moves_of_over_0.2_Å_by_the_end_of_the_trial_at_6.548_eV": {"Si 56": [-0.19, -0.25, -0.16], "Si 57": [-0.11, -0.1, 0.17], "Si 63": [0.24, 0.18, -0.15], "Si 64": [0.22, -0.14, 3.37], "Si 65": [-0.23, -0.27, 0.07], "Si 67": [-0.16, 0.14, 0.14], "Si 71": [0.2, 0.2, 0.05], "H 73": [0.34, -0.3, 3.7], "H 75": [0.18, 0.2, 0.05], "H 76": [-0.35, 0.35, 0.56], "H 77": [-0.39, 0.38, -0.26], "H 79": [0.55, -0.39, 2.8], "H 82": [-0.21, -0.23, 0.08], "H 83": [-0.23, -0.27, 0.06]}}, "run_times": ["r²SCAN relaxation in VASP (84 atoms): 215 s on 32 vCPUs (AMD EPYC).", "single point in VASP (r²SCAN), 9 runs (81 to 84 atoms): 63 to 1,213 s each on 32 vCPUs (AMD EPYC, Intel Xeon).", "single points of a free atom or molecule in VASP, in several spin states (r²SCAN), 5 runs (3 atoms): 26 to 64 s each on 16 vCPUs (AMD EPYC, Intel Xeon).", "a leg of a r²SCAN trajectory in VASP, 4 runs (84 atoms): 3,081 to 3,804 s each on 32 vCPUs (AMD EPYC, Intel Xeon).", "single points in VASP (r²SCAN, r²SCAN+rVV10, PBEsol, RPBE), 2 runs (81 to 84 atoms): 128 to 324 s each on 32 vCPUs (AMD EPYC, Intel Xeon).", "single points of a free atom or molecule in VASP, in several spin states (r²SCAN, r²SCAN+rVV10, PBEsol, RPBE) (3 atoms): 66 s on 16 vCPUs (Intel Xeon).", "r²SCAN single point in VASP, with Bader's charges by critic2 (84 atoms): 77 s on 32 vCPUs (Intel Xeon).", "single points in VASP (r²SCAN, HSE06), 2 runs (81 to 84 atoms): 353 to 1,529 s each on 32 vCPUs (Intel Xeon).", "single points of a free atom or molecule in VASP, in several spin states (r²SCAN, HSE06) (3 atoms): 55 s on 16 vCPUs (AMD EPYC)."]}